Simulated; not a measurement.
{"molecule": "V(NCO)4", "what": "How tetrakis(isocyanato)vanadium ionises, takes up an electron and breaks into ions, in the gas", "formula": "C4N4O4V", "ligands": {"NCO": "isocyanato"}, "about": "Each species is calculated as one molecule in vacuum, in its lowest form found. Molecules are chosen to fill series, and some have never been made.", "series": ["The ions of M(NCO)4, in the gas", "The ions of VX4, in the gas", "The ions of VCl₄₋ₙ(NCO)ₙ, in the gas", "Ions by the loss of NCO from M(NCO)4, in the gas", "Ions by the loss of X from VX4, in the gas"], "method": {"program": "PySCF 2.15.1, with density fitting. Our own code converges most of its orbitals, by direct minimisation, moves the atoms, and does some of its sums in a faster order.", "structures": "Relaxed in ωB97X-D3(BJ) and def2-TZVP (def2-SVP on C and H past 12 atoms), with core potentials beyond Kr, and with diffuse s and p functions for an anion. Differences of its forces gave the harmonic vibrations. Hirshfeld's charges and spins rest on spherical, spin-restricted Hartree–Fock atoms in their ground configurations, with fractional fillings.", "search": "A neutral's shapes, conformers and spins were searched with the learned potential OrbMol-v2, and then with DFT. Each ion was relaxed in its likely spins, first in def2-SVP, from the neutral's structure, from forms that the potential proposed and, with up to 8 atoms, from stretched and bent ones. It's the lowest form that any start reached, even if its bonds changed. Other isomers weren't searched for, and may lie lower.", "energies": "Differences of single points on those structures, with all electrons and scalar relativity (X2C), in x2c-TZVPPall with diffuse s, p and d functions (on H, x2c-TZVPall with a diffuse s). Each electronic state is the lowest found in ωB97X-D3(BJ), and the other methods start from it. Open shells are unrestricted, and so is a singlet where that was found to lower it. The main method is ωB97M-V, whose VV10 term is added after convergence, and B2GP-PLYP is a double hybrid. Each species has the spin that is lowest in ωB97M-V, unless all three other functionals put another lower. PBE0, and r²SCAN more so, tend to spread a hole or an extra electron too widely, which makes such ions too stable. An anion counts only if it holds its electron, in ωB97M-V and at its own structure, since the energy of one that doesn't depends on the basis.", "shared_terms": "Every method's value includes the same spin–orbit shift, from two-component X2C with Boettger's screening, in a split-valence basis, with 30% exact and 70% non-collinear Slater exchange, whose spin part is scaled where a transition metal's spin would otherwise change. In tests that scaling itself lowered a state by up to 0.14 eV (2% of an ionisation energy), and which states had it isn't recorded. The shift can also miss much of a degenerate level's lowering, which matters most in small radicals of heavy metals. Adiabatic values and thresholds are for 0 K, with the same unscaled zero-point energies. Vertical ones have none. An affinity is positive where the anion lies below the neutral.", "neutrals_whose_search_was_refined_in_PBE0-D3(BJ)_in_dft": ["V(NCO)4", "V(NCO)3", "NCO"]}, "checks_against_measurements": ["On 24 measured vertical ionisation energies of transition metals' compounds (d⁰ and d¹⁰ halides and oxides, metallocenes and two carbonyls), ωB97M-V is off by a mean of 0.22 eV (2.3%), which passes the limit of 5% that was set beforehand, as do its trends. It had no case like this one, so this counts as unchecked.", "On 23 measured adiabatic ionisation energies of transition metals' compounds (small oxides, carbonyls, Cp compounds and three monofluorides), ωB97M-V is off by a mean of 0.22 eV (2.9%), which passes the limit of 5% that was set beforehand, as do its trends. It had no case like this one, so this counts as unchecked.", "On 36 measured adiabatic electron affinities of transition metals' compounds (mostly oxides and carbonyls, with only two halides), ωB97M-V is off by a mean of 0.20 eV (9.8%), which passes the limit of 12% that was set beforehand, as do its trends. It had no case like this one, so this counts as unchecked.", "On 14 measured vertical detachment energies (two thirds of them of metal halides' closed-shell anions), ωB97M-V is off by a mean of 0.13 eV (2.7%), but that is too few to judge. It gave no value for 1 more. Its mean signed error is -2.0%, and its largest is 0.22 eV. Its differences between related molecules are 17% off, and 5 of the 5 that are clearly not zero have the right sign. The other methods' mean errors are PBE0-D3(BJ) 11.1% on 14, r²SCAN-D4 15.0% on 14, B2GP-PLYP-D3(BJ) 5.4% on 14, CCSD(T) 1.2% on 14.", "On 16 measured thresholds of dissociative ionisation (of halomethanes, three hydrides and three carbonyls), ωB97M-V is off by a mean of 0.25 eV (2.1%), which passes the limit of 3% that was set beforehand, as do its trends. It had no case like this one, so this counts as unchecked.", "Vertical affinities and the other thresholds have no check of their own."], "check_of_the_search": "120 of these molecules, of up to 25 atoms, were drawn at random and calculated again from other starts, with twice the search. Of 63 main-group ones, 59 kept their ionisation energies and adiabatic affinity within 0.05 eV (about 0.5% of an ionisation energy), and in 1 a value changed by over 0.2 eV or only one search found the ion. Of 57 with a transition metal, 54 kept their ionisation energies and adiabatic affinity within 0.05 eV (about 0.5% of an ionisation energy), and in none a value changed by over 0.2 eV or only one search found the ion.", "check_in_a_second_code": "Psi4 1.11 repeated ωB97M-V's single points for 56 small molecules drawn at random, from its own first guess and with no search for the electronic state. Of 99 adiabatic ionisation energies and affinities, 88 agree within 0.02 eV (about 0.2% of an ionisation energy, or 1% of an affinity), and 9 differ by over 0.1 eV. In 8 of those Psi4's total energies are the higher, as they would be if it stopped in a higher state. The median difference is 0.3 meV. ", "doubts": ["Some of these results are doubtful; see the notes after them."], "ionisation": {"vertical_ionisation_energy": {"eV": {"ωB97M-V": 9.23, "PBE0-D3(BJ)": 8.84, "r²SCAN-D4": 8.18, "B2GP-PLYP-D3(BJ)": 7.78}, "agreement": "They agree on its sign, and span 1.45 eV (16% of ωB97M-V's).", "of_which_eV": {"spin–orbit": 0.0}}, "adiabatic_ionisation_energy": {"eV": {"ωB97M-V": 8.75, "PBE0-D3(BJ)": 8.46, "r²SCAN-D4": 7.99, "B2GP-PLYP-D3(BJ)": 7.71}, "agreement": "They agree on its sign, and span 1.04 eV (12% of ωB97M-V's).", "of_which_eV": {"zero-point": 0.04, "spin–orbit": 0.0}}, "the_ion's_relaxation_from_the_neutral's_structure_in_ωB97M-V_eV": -0.52, "the_orbital_that_is_emptied_in_ωB97M-V": {"percent_on": {"V 3d": 63, "N 2p": 18, "O 2p": 9, "C 2p": 7}, "rms_radius_Å": 1.8, "without_that_electron_it_is_a": "singlet"}}, "attachment": {"vertical_electron_affinity": {"eV": {"ωB97M-V": 3.72, "PBE0-D3(BJ)": 3.51, "r²SCAN-D4": 3.09, "B2GP-PLYP-D3(BJ)": 3.4}, "agreement": "They agree on its sign, and span 0.63 eV (17% of ωB97M-V's).", "of_which_eV": {"spin–orbit": 0.0}}, "adiabatic_electron_affinity": {"eV": {"ωB97M-V": 4.39, "PBE0-D3(BJ)": 4.03, "r²SCAN-D4": 3.58, "B2GP-PLYP-D3(BJ)": 4.01}, "agreement": "They agree on its sign, and span 0.81 eV (18% of ωB97M-V's).", "of_which_eV": {"zero-point": 0.03, "spin–orbit": 0.0}}, "anion's_vertical_detachment_energy": {"eV": {"ωB97M-V": 5.08, "PBE0-D3(BJ)": 4.7, "r²SCAN-D4": 4.1, "B2GP-PLYP-D3(BJ)": 4.58}, "agreement": "They agree on its sign, and span 0.98 eV (19% of ωB97M-V's).", "of_which_eV": {"spin–orbit": 0.0}}, "the_ion's_relaxation_from_the_neutral's_structure_in_ωB97M-V_eV": -0.64, "the_extra_electron's_orbital_in_the_relaxed_anion_in_ωB97M-V": {"percent_on": {"V 3d": 67, "N 2p": 15, "O 2p": 9, "C 2p": 7}, "rms_radius_Å": 1.8, "without_that_electron_it_is_a": "doublet"}}, "breaking": {"a_threshold_is": "The least energy that an electron has to bring, for two parts at rest in their lowest forms. An ion can appear later than that, since no barrier or rate of breaking is calculated, and attachment happens only at the molecule's resonances, which aren't calculated either. A negative threshold means that the step gives out energy. To break a bond into neutrals or an ion pair, an electron usually has to excite the molecule first, which can take several eV more than the energy given. Only the breaks that are listed were calculated, and another, such as one within a ligand or the loss of H2 or HX, may need less.", "breaks": [{"parts": [{"species": "V(NCO)3", "name": "tris(isocyanato)vanadium", "spins": {"V(NCO)3": "triplet", "V(NCO)3⁺": "doublet", "V(NCO)3⁻": "quartet"}, "in_ωB97M-V_eV": {"adiabatic ionisation energy": 8.74, "adiabatic electron affinity": 3.12}}, {"species": "NCO", "name": "the neutral radical of the isocyanato ligand", "spins": {"NCO": "doublet", "NCO⁺": "triplet", "NCO⁻": "singlet"}, "in_ωB97M-V_eV": {"adiabatic ionisation energy": 11.67, "adiabatic electron affinity": 3.48}}], "thresholds": [{"bond dissociation energy at 0 K": "V(NCO)4 → V(NCO)3 + NCO", "eV": {"ωB97M-V": 3.05, "PBE0-D3(BJ)": 3.29, "r²SCAN-D4": 3.64, "B2GP-PLYP-D3(BJ)": 3.58}, "agreement": "They agree on its sign, and span 0.59 eV (19% of ωB97M-V's).", "of_which_eV": {"zero-point": -0.13, "spin–orbit": 0.0}}, {"dissociative ionisation": "e⁻ + V(NCO)4 → V(NCO)3⁺ + NCO + 2 e⁻", "eV": {"ωB97M-V": 11.79, "PBE0-D3(BJ)": 11.81, "r²SCAN-D4": 11.72, "B2GP-PLYP-D3(BJ)": 11.77}, "agreement": "They agree on its sign, and span 0.09 eV (1% of ωB97M-V's).", "of_which_eV": {"zero-point": -0.07, "spin–orbit": 0.0}, "dissociation_energy_of_V(NCO)4⁺_into_these_in_ωB97M-V_eV": 3.04}, {"dissociative ionisation": "e⁻ + V(NCO)4 → V(NCO)3 + NCO⁺ + 2 e⁻", "eV": {"ωB97M-V": 14.72, "PBE0-D3(BJ)": 15.01, "r²SCAN-D4": 15.37, "B2GP-PLYP-D3(BJ)": 15.29}, "agreement": "They agree on its sign, and span 0.65 eV (4% of ωB97M-V's).", "of_which_eV": {"zero-point": -0.16, "spin–orbit": 0.0}, "dissociation_energy_of_V(NCO)4⁺_into_these_in_ωB97M-V_eV": 5.97}, {"dissociative attachment": "e⁻ + V(NCO)4 → V(NCO)3⁻ + NCO", "eV": {"ωB97M-V": -0.07, "PBE0-D3(BJ)": 0.37, "r²SCAN-D4": 0.97, "B2GP-PLYP-D3(BJ)": 0.54}, "agreement": "They disagree on its sign, and span 1.04 eV (1486% of ωB97M-V's).", "of_which_eV": {"zero-point": -0.13, "spin–orbit": 0.0}, "dissociation_energy_of_V(NCO)4⁻_into_these_in_ωB97M-V_eV": 4.32}, {"dissociative attachment": "e⁻ + V(NCO)4 → V(NCO)3 + NCO⁻", "eV": {"ωB97M-V": -0.43, "PBE0-D3(BJ)": -0.12, "r²SCAN-D4": 0.29, "B2GP-PLYP-D3(BJ)": -0.02}, "agreement": "They disagree on its sign, and span 0.72 eV (167% of ωB97M-V's).", "of_which_eV": {"zero-point": -0.11, "spin–orbit": 0.0}, "dissociation_energy_of_V(NCO)4⁻_into_these_in_ωB97M-V_eV": 3.95}, {"ion pair": "e⁻ + V(NCO)4 → V(NCO)3⁺ + NCO⁻ + e⁻", "eV": {"ωB97M-V": 8.3, "PBE0-D3(BJ)": 8.4, "r²SCAN-D4": 8.37, "B2GP-PLYP-D3(BJ)": 8.17}, "agreement": "They agree on its sign, and span 0.23 eV (3% of ωB97M-V's).", "of_which_eV": {"zero-point": -0.05, "spin–orbit": 0.0}}]}], "notes": ["In ωB97M-V the lowest dissociative ionisation here is e⁻ + V(NCO)4 → V(NCO)3⁺ + NCO + 2 e⁻, at 11.79 eV. It's the lowest in the other methods too.", "In ωB97M-V the lowest dissociative attachment here is e⁻ + V(NCO)4 → V(NCO)3 + NCO⁻, at -0.43 eV. It's the lowest in the other methods too."]}, "structures": [{"species": "V(NCO)4", "spin": "doublet", "⟨S²⟩_in_ωB97M-V": 0.76, "in_ωB97X-D3(BJ)": {"parts": [{"part": "V", "count": 1, "Hirshfeld_charge_e": 0.66, "Hirshfeld_spin": 0.85}, {"part": "NCO", "count": 4, "distances_Å": {"V–N": 1.823}, "Hirshfeld_charge_e": -0.16, "Hirshfeld_spin": 0.04}], "angles_degrees": {"N–V–N": [106, 111]}, "zero_point_energy_eV": 1.46, "atoms_Å": "V 0.000 0.000 0.000; O 3.211 1.836 -1.955; C 2.355 1.302 -1.371; N 1.479 0.744 -0.761; O -1.210 2.071 3.432; C -0.887 1.532 2.449; N -0.558 0.984 1.429; O -2.680 -0.061 -3.211; C -1.981 -0.056 -2.278; N -1.268 -0.052 -1.308; O 0.681 -3.772 1.684; C 0.515 -2.737 1.173; N 0.348 -1.672 0.638"}}, {"species": "V(NCO)4⁺", "spin": "singlet", "spins_relaxed": ["singlet", "triplet"], "starts_relaxed": {"by the learned potential": 38, "by DFT": 3}, "in_ωB97X-D3(BJ)": {"parts": [{"part": "V", "count": 1, "Hirshfeld_charge_e": 0.73}, {"part": "NCO", "count": 4, "distances_Å": {"V–N": 1.749}, "Hirshfeld_charge_e": 0.07}], "angles_degrees": {"N–V–N": [109, 110]}, "zero_point_energy_eV": 1.496, "atoms_Å": "V 0.000 0.000 0.000; O 3.423 1.663 -1.581; C 2.465 1.203 -1.146; N 1.444 0.713 -0.682; O -1.261 2.292 3.184; C -0.917 1.653 2.295; N -0.550 0.971 1.347; O -2.946 -0.235 -2.872; C -2.125 -0.153 -2.073; N -1.250 -0.066 -1.222; O 0.848 -3.817 1.301; C 0.611 -2.754 0.941; N 0.358 -1.619 0.557"}}, {"species": "V(NCO)4⁻", "spin": "triplet", "⟨S²⟩_in_ωB97M-V": 2.01, "spins_relaxed": ["singlet", "triplet"], "electronic_energies_of_other_low_spins_over_this_one_eV": {"singlet": {"ωB97M-V": 0.52, "PBE0-D3(BJ)": 0.52, "r²SCAN-D4": 0.6, "B2GP-PLYP-D3(BJ)": 0.58, "note": "This is a mixture of spins (⟨S²⟩ is 1.00 in ωB97M-V), so the pure singlet's gap may differ much. It's probably about twice as large."}}, "starts_relaxed": {"by the learned potential": 38, "by DFT": 3}, "in_ωB97X-D3(BJ)": {"parts": [{"part": "V", "count": 1, "Hirshfeld_charge_e": 0.6, "Hirshfeld_spin": 1.72}, {"part": "NCO", "count": 4, "distances_Å": {"V–N": 1.93}, "Hirshfeld_charge_e": -0.4, "Hirshfeld_spin": 0.07}], "angles_degrees": {"N–V–N": [109, 110]}, "zero_point_energy_eV": 1.427, "atoms_Å": "V 0.000 0.000 0.000; O 3.564 1.767 -1.649; C 2.578 1.282 -1.197; N 1.591 0.796 -0.746; O -1.326 2.371 3.342; C -0.968 1.717 2.416; N -0.611 1.064 1.490; O -3.068 -0.245 -3.011; C -2.223 -0.161 -2.180; N -1.377 -0.075 -1.350; O 0.900 -3.996 1.330; C 0.651 -2.892 0.967; N 0.402 -1.788 0.605"}}], "notes_on_the_results": {"doubts": ["ωB97M-V lies 0.44 eV outside the other functionals' range for e⁻ + V(NCO)4 → V(NCO)3⁻ + NCO (and over 0.3 eV for the adiabatic electron affinity, the anion's vertical detachment energy, the vertical ionisation energy and 1 more threshold), so the main value is unsure. In smaller compounds of transition metals where it did so, CCSD(T) usually lay towards the others.", "V(NCO)3 keeps 1 imaginary mode, of up to 252i cm⁻¹, which pushing the atoms that way didn't remove."]}, "run_times": ["ωB97X-D3(BJ) relaxations of a neutral species, with its vibrations, and its single points in four functionals and with spin–orbit coupling, and its ions at that structure, its Hartree–Fock orbitals and its dipole in small fields, in PySCF (13 atoms): 1,749 s on 16 vCPUs (AMD EPYC).", "search over the ions' shapes, conformers and spins, with the learned potential OrbMol-v2, 3 runs (3 to 13 atoms): 12 to 63 s each on 4 vCPUs (AMD EPYC).", "ωB97X-D3(BJ) relaxations of a cation, with its vibrations, and its single points in four functionals and with spin–orbit coupling, in PySCF (13 atoms): 1,019 s on 16 vCPUs (AMD EPYC).", "ωB97X-D3(BJ) relaxations of an anion, with its vibrations, and its single points in four functionals and with spin–orbit coupling, in PySCF (13 atoms): 1,469 s on 16 vCPUs (AMD EPYC).", "ωB97X-D3(BJ) relaxations of a neutral species, with its vibrations, and its single points in four functionals and with spin–orbit coupling, and its ions at that structure, its Hartree–Fock orbitals and its dipole in small fields, in PySCF (10 atoms): 3,596 s on 8 vCPUs (AMD EPYC).", "ωB97X-D3(BJ) relaxations of a cation, with its vibrations, and its single points in four functionals and with spin–orbit coupling, in PySCF (10 atoms): 1,587 s on 8 vCPUs (AMD EPYC).", "ωB97X-D3(BJ) relaxations of an anion, with its vibrations, and its single points in four functionals and with spin–orbit coupling, in PySCF (10 atoms): 2,534 s on 8 vCPUs (AMD EPYC).", "ωB97X-D3(BJ) relaxations of a neutral species, with its vibrations, and its single points in four functionals and with spin–orbit coupling, and its ions at that structure, its Hartree–Fock orbitals and its dipole in small fields, in PySCF (3 atoms): 92 s on 4 vCPUs (AMD EPYC).", "ωB97X-D3(BJ) relaxations of a cation, with its vibrations, and its single points in four functionals and with spin–orbit coupling, in PySCF (3 atoms): 102 s on 4 vCPUs (AMD EPYC).", "ωB97X-D3(BJ) relaxations of an anion, with its vibrations, and its single points in four functionals and with spin–orbit coupling, in PySCF (3 atoms): 67 s on 4 vCPUs (AMD EPYC)."]}